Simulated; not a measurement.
{"formula": "LiNbO2", "space_group": "P6_3/mmc", "property": "point defect", "of": {"defect": "O vacancy"}, "method": {"name": "r²SCAN supercell at one k-point, searched from several starting structures in PBEsol, relaxed in VASP, given its energies by single points in our DFT code, corrected for its size, and set against HSE06's band edges", "program": "VASP 6.6.1 for the supercells' structures, with our DFT code for their energies, our DFT code for the band edges and the permittivity, our DFT code for the search for higher spins, and pydefect 0.10.1 for the correction", "known_error": "Seven anion vacancies' levels were 0.6 eV from measured ones on average; formation energies were 0.5 eV off for Schottky and Frenkel pairs, nearly all in halides, and a like calculation of neutral oxygen vacancies was 0.8 eV off. All those tests but the oxygen vacancies' had VASP's energies for the supercells, and not our DFT code's. For those energies the cells weren't relaxed again in our DFT code, which would usually change the energies only slightly. A capture's relaxation and emission peak are more sensitive to that."}, "notes": ["Charges from +2 to −2 were calculated, in a supercell of 96 atoms whose images lie 10.1 Å apart. There, at one mean-value k-point, away from Γ, VASP relaxed ten defect structures with PBEsol, and then, with r²SCAN, the best at each charge that the defect held. A relaxation stops, often at its first step in the second functional, once it is predicted to gain under 4 meV more in the first or 8 meV in the second, and that gain is counted. One that runs out of steps may have up to 50 meV left. The size correction (after Kumagai and Oba) uses a static permittivity of 8.8 to 17.8 by axis.", "O₂ is taken as no richer than at 1000 K and 1 bar, and all else is at 0 K.", "The remaining notes are on the crystal's structure and ground state.", "The gap in r²SCAN is typically 20 to 30% too narrow, by our tests."], "caution": "Some of these results are doubtful; see the notes after them.", "values": {"host_band_gap_eV": 2.4, "stable_charges": [0, -1, -2], "transition_levels": [{"charges": "0/-1", "above_valence_band_eV": 1.78, "below_conduction_band_eV": 0.62}, {"charges": "-1/-2", "above_valence_band_eV": 2.27, "below_conduction_band_eV": 0.13}], "formation_energy_with_fermi_level_at_valence_band_top_eV": {"0": 1.02, "-1": 2.81, "-2": 5.08}, "formation_energy_with_fermi_level_in_mid_gap_eV": 1.02, "growth_for_these_energies": {"favours_the_defect": "most", "chemical_potentials_from_elements_at_0_K_eV": {"O": -4.97}, "in_equilibrium_with": ["elemental Nb", "solid Li₂O from the Materials Project"]}, "opposite_growth": {"chemical_potentials_from_elements_at_0_K_eV": {"O": -3.55}, "in_equilibrium_with": ["solid LiNbO₃ from the Materials Project"], "adds_to_formation_energy_eV": 1.42}, "unpaired_electrons": {"0": 0, "-1": 1, "-2": null}, "capture_of_a_carrier": {"charge_before": -1, "captures": "hole", "zero_phonon_line_eV": 1.78, "relaxation_energy_eV": 0.31, "mean_phonon_energy_meV": 68, "huang_rhys_factor": null, "classical_barrier_to_nonradiative_capture_eV": null, "emission_peak_if_radiative_eV": 1.47, "emission_width_at_300_K_eV": 0.37}}, "structure": {"cell": {"a": 2.903, "c": 10.436}, "sites": [["Li", "2a", 0, 0, 0], ["Nb", "2c", "1/3", "2/3", 0.25], ["O", "4f", "1/3", "2/3", 0.6232]], "relaxed_in": "r²SCAN", "starting_structure": "a measured one from the Crystallography Open Database"}, "ground_state": {"method": "r²SCAN", "program": "our DFT code", "energy_above_hull_meV_per_atom": 0, "magnetic_order": "none"}, "notes_on_the_results": {"notes": ["Aligned by the mean electrostatic potential, HSE06's valence-band top lies 0.32 eV below r²SCAN's, and its conduction-band bottom 0.29 eV above r²SCAN's, whose gap is 1.79 eV with the supercell's settings. Unless it is said below, a deep level stays put while those edges move, so its depth changes by that edge's shift.", "The formation energies and levels are from single points in our DFT code with r²SCAN, at the same k-point, on the structures that VASP relaxed: the perfect cell's and the defect's at charges of 0, −1 and −2. The elements' energies are our DFT code's too, as the chemical potentials are. The structures, the spins, the orbitals that decide which states count and the relaxation that follows a capture are VASP's. So are r²SCAN's own gap and band edges above.", "At a charge of 0, its 3 nearest Li (at first 2.11 Å away) move about 0.1 Å outwards, and its 3 nearest Nb (at first 2.14 Å away) move by under 0.05 Å on average. At a charge of −1, with one unpaired electron and 43% of the atoms' spin on one Nb, its 3 nearest Li (at first 2.11 Å away) move about 0.05 Å outwards, and its 3 nearest Nb (at first 2.14 Å away) move by under 0.05 Å on average. At a charge of −2, with two unpaired electrons and 77% of the atoms' spin on three Nb, its 3 nearest Li (at first 2.11 Å away) move by under 0.05 Å on average, and its 3 nearest Nb (at first 2.14 Å away) move by under 0.05 Å on average.", "Where a closed shell's last filled and first empty orbitals lay close in energy and were at least partly localised, our DFT code relaxed it in r²SCAN both without spin and as a triplet. For the charge of −2, where they lay 0.23 eV apart, the triplet was then relaxed in VASP too, and there it lies 0.02 eV lower than the closed shell, and so takes its place. So the spin at −2 is unsure in r²SCAN. No state with opposed spins and no net moment was sought.", "At a charge of −1 the defect can capture a hole from the valence-band top, which frees 1.78 eV. The atoms then move, by 0.9 amu^½ Å in mass-weighted distance, and give 0.31 eV to phonons, so the emission peaks at 1.47 eV. Of that relaxation, 0.09 eV is the correction for the cell's size, mostly for the ions' polarisation beyond it. The motion and its forces are only those within the cell. By the forces that set off that motion, the phonons' mean energy is 68 meV. That makes the band 0.34 eV wide at half its height in the cold, and 0.37 eV at 300 K. The classical barrier to capture and the Huang–Rhys factor are too sensitive to the small forces that were left on the initial structure to be given. Any error in HSE06's gap passes into these energies. Stiff modes rule the phonons' mean energy, so a Huang–Rhys factor made from it would be a lower bound. In our tests in GaN, this method's emission peaks were 0.15 to 0.9 eV too low.", "That near the conduction-band bottom, and at so high a charge, (−1/−2) may not lie in the gap at all, given the error of the correction for the cell's size.", "The level (−1/−2) lies inside r²SCAN's own conduction band, and would leave the gap if it moved with that edge to HSE06's. Each charge's spin was chosen in PBEsol, unless a triplet was run as above, and at a k-point that splits degenerate levels, so a higher one may be the true one. In such a compound of Nb, HSE06's gap may be too wide as well as too narrow, and the levels' depths err with it. The edges' error also passes into the formation energies of charged states, and of those with a shallow or localised carrier."]}, "run_times": {"this_property": ["Our DFT code, r²SCAN single point, 5 runs: from 3 s (8 atoms, 192 k-points) to 2.0 min (95 atoms, 1 k-point, spin-polarised, charged cell) on 4 vCPUs (Intel Xeon), summing to 5.2 min.", "Our DFT code, HSE06 single point with band energies (8 atoms, 192 k-points, bands at 2 k-points): 14 s on 16 vCPUs (AMD EPYC).", "Our DFT code, r²SCAN single point with band energies (8 atoms, 300 k-points, bands at 4 k-points): 3 s on 4 vCPUs (Intel Xeon).", "Our DFT code, r²SCAN DFPT Γ-point phonons, permittivity and Born charges with their ground state (8 atoms, 243 k-points, 400-point k-mesh for the field's response in a reduced basis): 27 s on 16 vCPUs (AMD EPYC).", "pydefect, finite-size charge corrections, 13 runs: 2 to 3 s each on 4 vCPUs, summing to 27 s.", "Our DFT code, r²SCAN relaxation of a supercell's atoms, to compare its spins, 2 runs (95 atoms, 1 k-point): 2.3 min (2 steps) and 10 min (spin-polarised, 4 steps) on 4 vCPUs (Intel Xeon).", "Its runs, timed or not, include those on the perfect crystal, and any on an element, but not those behind its hull of competing phases."]}}